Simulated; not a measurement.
{"formula": "PbPdO2", "space_group": "Imma", "property": "Bader charges", "method": {"name": "r²SCAN, with Bader's analysis of the density", "program": "our DFT code", "known_error": "In our tests on over 100 crystals, our DFT code's and VASP's mean charges of an element differed by 0.01 e in the median, and by about 0.3 e at most, in perchlorates, where our DFT code's match a calculation with all the electrons."}, "notes": ["A Bader charge is not an oxidation state: in a salt it's usually smaller, and in an alloy it also counts how the atoms share the space.", "Our own script averages the atoms' charges, and gives any maximum of the density on a bond between two like atoms of a non-metal or metalloid to those atoms.", "Electrons between the atoms, as in an electride, count as an atom's unless the density has a maximum there.", "The values leave out spin–orbit coupling."], "caution": "The crystal's structure or ground state is in some doubt; see the notes after the results.", "values": {"mean_charges_e": {"Pb": 1.26, "Pd": 0.83, "O": -1.05}, "mean_basin_volumes_Å3": {"Pb": 21.4, "Pd": 16.4, "O": 11.5}}, "structure": {"cell": {"a": 5.465, "b": 9.458, "c": 4.711}, "sites": [["Pb", "4e", 0, 0.25, 0.4778], ["Pd", "4a", 0, 0, 0], ["O", "8g", 0.25, 0.5998, 0.25]], "relaxed_in": "r²SCAN", "starting_structure": "a measured one from the Crystallography Open Database"}, "ground_state": {"method": "r²SCAN", "program": "our DFT code", "energy_above_hull_meV_per_atom": 0, "magnetic_order": "none"}, "notes_on_the_results": {"notes": ["The remaining notes are on the crystal's structure and ground state.", "The ground state's bands, in r²SCAN, touch or overlap only slightly, and that functional can close a real gap."]}, "run_times": {"this_property": ["Our DFT code, r²SCAN single point with Bader charges (8 atoms, 784 k-points): 20 s on 4 vCPUs (AMD EPYC)."]}}